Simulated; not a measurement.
{"series": "Monolayers of SnS's type, with Sn and Te above, Pb and X below", "what_changes": "the element X", "about": "These values are gathered from the members' own records, and the series may have further members that aren't given here. A pair of members is compared in the methods that have both. The methods disagree on it if two put it in opposite orders, each by more than any stated margin, and it's otherwise too close to tell if one is within that margin. Signs are counted likewise. A percentage is null where the mean size is within the margin. Agreement between methods doesn't show that they're right.", "quantities": [{"quantity": "the size of the polarisation along x, in pC/m", "methods_and_checks": ["Plane-wave PAW DFT in VASP, for free-standing layers with static nuclei, each in its method's own structure. Any values in HSE06 or the RPA are instead single points on the r²SCAN+rVV10 structures. Each layer's type of structure is assumed, and it may never have been made in that form. The layer has two puckered planes, in a rectangular cell of 4 atoms. Its polar shift is the metals' along x (armchair), against the chalcogens that they face across the layer. The barrier is the top of the path over the polar form, with that form's lattice held. A free lattice could instead turn its polar axis by way of the form with the shift along the diagonal, which lies far lower. Polarisations, energies and gaps weren't checked against measurements. r²SCAN+rVV10's polar displacements are 21% off those measured in bulk crystals."], "members": [{"member": "PbSnSeTe (Sn and Te above, Pb and Se below)", "note": "In r²SCAN+rVV10 and r²SCAN its energies are single points with 20×20 k-points, which is finer than in most cases.", "r²SCAN+rVV10": 124.0, "r²SCAN": 181.0, "HSE06": 121.0, "PBEsol": 0.0, "LDA": 0.0}, {"member": "PbSnTe₂ (Sn and Te above, Pb and Te below)", "note": "Its HSE06 values are at 500 eV and 10×10 k-points, which is finer than in most cases.", "r²SCAN+rVV10": 141.0, "r²SCAN": 175.0, "HSE06": 138.0, "PBEsol": 0.0, "LDA": 0.0}], "agreement": {"margin": 2.0, "all methods": {"on_each_member's_sign": {"agree": 0, "disagree": 0, "too_close_to_tell": 2}, "on_each_pair's_order": {"agree": 0, "disagree": 1}}, "r²SCAN against r²SCAN+rVV10": {"on_each_member's_sign": {"agree": 2, "disagree": 0}, "on_each_pair's_order": {"agree": 0, "disagree": 1}, "mean_difference": 45.5, "mean_absolute_difference_as_percent_of_the_mean_size": 34.3, "mean_absolute_difference_in_changes_between_members_as_percent_of_their_mean_size": 135.3}, "HSE06 against r²SCAN+rVV10": {"on_each_member's_sign": {"agree": 2, "disagree": 0}, "on_each_pair's_order": {"agree": 1, "disagree": 0}, "mean_difference": -3.0, "mean_absolute_difference_as_percent_of_the_mean_size": 2.3, "mean_absolute_difference_in_changes_between_members_as_percent_of_their_mean_size": 0.0}, "PBEsol against r²SCAN+rVV10": {"on_each_member's_sign": {"agree": 0, "disagree": 0, "too_close_to_tell": 2}, "on_each_pair's_order": {"agree": 0, "disagree": 0, "too_close_to_tell": 1}, "mean_difference": -132.0, "mean_absolute_difference_as_percent_of_the_mean_size": 100.0, "mean_absolute_difference_in_changes_between_members_as_percent_of_their_mean_size": 100.0}, "LDA against r²SCAN+rVV10": {"on_each_member's_sign": {"agree": 0, "disagree": 0, "too_close_to_tell": 2}, "on_each_pair's_order": {"agree": 0, "disagree": 0, "too_close_to_tell": 1}, "mean_difference": -132.0, "mean_absolute_difference_as_percent_of_the_mean_size": 100.0, "mean_absolute_difference_in_changes_between_members_as_percent_of_their_mean_size": 100.0}}}, {"quantity": "the barrier to uniform reversal with the lattice held, in meV per cell"}, {"quantity": "the energy with no polar shift over the polar form's, on that form's lattice, in meV per cell", "methods_and_checks": ["Plane-wave PAW DFT in VASP, for free-standing layers with static nuclei, each in its method's own structure. Any values in HSE06 or the RPA are instead single points on the r²SCAN+rVV10 structures. Each layer's type of structure is assumed, and it may never have been made in that form. The layer has two puckered planes, in a rectangular cell of 4 atoms. Its polar shift is the metals' along x (armchair), against the chalcogens that they face across the layer. The barrier is the top of the path over the polar form, with that form's lattice held. A free lattice could instead turn its polar axis by way of the form with the shift along the diagonal, which lies far lower. Polarisations, energies and gaps weren't checked against measurements. r²SCAN+rVV10's polar displacements are 21% off those measured in bulk crystals."], "members": [{"member": "PbSnSeTe (Sn and Te above, Pb and Se below)", "note": "In r²SCAN+rVV10 and r²SCAN its energies are single points with 20×20 k-points, which is finer than in most cases.", "r²SCAN+rVV10": 2.34, "r²SCAN": 12.1, "PBEsol": 0.0, "LDA": 0.0}, {"member": "PbSnTe₂ (Sn and Te above, Pb and Te below)", "note": "Its HSE06 values are at 500 eV and 10×10 k-points, which is finer than in most cases.", "r²SCAN+rVV10": 6.27, "r²SCAN": 14.72, "PBEsol": 0.0, "LDA": 0.01, "HSE06": 7.34}]}, {"quantity": "the polar shift along x, in Å", "methods_and_checks": ["Plane-wave PAW DFT in VASP, for free-standing layers with static nuclei, each in its method's own structure. Any values in HSE06 or the RPA are instead single points on the r²SCAN+rVV10 structures. Each layer's type of structure is assumed, and it may never have been made in that form. The layer has two puckered planes, in a rectangular cell of 4 atoms. Its polar shift is the metals' along x (armchair), against the chalcogens that they face across the layer. The barrier is the top of the path over the polar form, with that form's lattice held. A free lattice could instead turn its polar axis by way of the form with the shift along the diagonal, which lies far lower. Polarisations, energies and gaps weren't checked against measurements. r²SCAN+rVV10's polar displacements are 21% off those measured in bulk crystals."], "members": [{"member": "PbSnSeTe (Sn and Te above, Pb and Se below)", "note": "In r²SCAN+rVV10 and r²SCAN its energies are single points with 20×20 k-points, which is finer than in most cases.", "r²SCAN+rVV10": 0.137, "r²SCAN": 0.212, "PBEsol": -0.002, "LDA": -0.001}, {"member": "PbSnTe₂ (Sn and Te above, Pb and Te below)", "note": "Its HSE06 values are at 500 eV and 10×10 k-points, which is finer than in most cases.", "r²SCAN+rVV10": 0.149, "r²SCAN": 0.197, "PBEsol": -0.002, "LDA": -0.002}], "agreement": {"margin": 0.01, "all methods": {"on_each_member's_sign": {"agree": 0, "disagree": 0, "too_close_to_tell": 2}, "on_each_pair's_order": {"agree": 0, "disagree": 1}}, "r²SCAN against r²SCAN+rVV10": {"on_each_member's_sign": {"agree": 2, "disagree": 0}, "on_each_pair's_order": {"agree": 0, "disagree": 1}, "mean_difference": 0.0615, "mean_absolute_difference_as_percent_of_the_mean_size": 43.0, "mean_absolute_difference_in_changes_between_members_as_percent_of_their_mean_size": 225.0}, "PBEsol against r²SCAN+rVV10": {"on_each_member's_sign": {"agree": 0, "disagree": 0, "too_close_to_tell": 2}, "on_each_pair's_order": {"agree": 0, "disagree": 0, "too_close_to_tell": 1}, "mean_difference": -0.145, "mean_absolute_difference_as_percent_of_the_mean_size": 101.4, "mean_absolute_difference_in_changes_between_members_as_percent_of_their_mean_size": 100.0}, "LDA against r²SCAN+rVV10": {"on_each_member's_sign": {"agree": 0, "disagree": 0, "too_close_to_tell": 2}, "on_each_pair's_order": {"agree": 0, "disagree": 0, "too_close_to_tell": 1}, "mean_difference": -0.145, "mean_absolute_difference_as_percent_of_the_mean_size": 101.0, "mean_absolute_difference_in_changes_between_members_as_percent_of_their_mean_size": 108.3}}}, {"quantity": "the gap, in eV", "methods_and_checks": ["Plane-wave PAW DFT in VASP, for free-standing layers with static nuclei, each in its method's own structure. Any values in HSE06 or the RPA are instead single points on the r²SCAN+rVV10 structures. Each layer's type of structure is assumed, and it may never have been made in that form. The layer has two puckered planes, in a rectangular cell of 4 atoms. Its polar shift is the metals' along x (armchair), against the chalcogens that they face across the layer. The barrier is the top of the path over the polar form, with that form's lattice held. A free lattice could instead turn its polar axis by way of the form with the shift along the diagonal, which lies far lower. Polarisations, energies and gaps weren't checked against measurements. r²SCAN+rVV10's polar displacements are 21% off those measured in bulk crystals."], "members": [{"member": "PbSnSeTe (Sn and Te above, Pb and Se below)", "note": "In r²SCAN+rVV10 and r²SCAN its energies are single points with 20×20 k-points, which is finer than in most cases.", "r²SCAN+rVV10": 0.842, "r²SCAN": 0.952, "PBEsol": 0.556, "LDA": 0.507, "HSE06": 1.02}, {"member": "PbSnTe₂ (Sn and Te above, Pb and Te below)", "note": "Its HSE06 values are at 500 eV and 10×10 k-points, which is finer than in most cases.", "r²SCAN+rVV10": 1.133, "r²SCAN": 1.2, "PBEsol": 0.802, "LDA": 0.746, "HSE06": 1.306}], "agreement": {"margin": 0.02, "all methods": {"on_each_member's_sign": {"agree": 2, "disagree": 0}, "on_each_pair's_order": {"agree": 1, "disagree": 0}}, "r²SCAN against r²SCAN+rVV10": {"on_each_member's_sign": {"agree": 2, "disagree": 0}, "on_each_pair's_order": {"agree": 1, "disagree": 0}, "mean_difference": 0.0885, "mean_absolute_difference_as_percent_of_the_mean_size": 9.0, "mean_absolute_difference_in_changes_between_members_as_percent_of_their_mean_size": 14.8}, "PBEsol against r²SCAN+rVV10": {"on_each_member's_sign": {"agree": 2, "disagree": 0}, "on_each_pair's_order": {"agree": 1, "disagree": 0}, "mean_difference": -0.308, "mean_absolute_difference_as_percent_of_the_mean_size": 31.2, "mean_absolute_difference_in_changes_between_members_as_percent_of_their_mean_size": 15.5}, "LDA against r²SCAN+rVV10": {"on_each_member's_sign": {"agree": 2, "disagree": 0}, "on_each_pair's_order": {"agree": 1, "disagree": 0}, "mean_difference": -0.361, "mean_absolute_difference_as_percent_of_the_mean_size": 36.6, "mean_absolute_difference_in_changes_between_members_as_percent_of_their_mean_size": 17.9}, "HSE06 against r²SCAN+rVV10": {"on_each_member's_sign": {"agree": 2, "disagree": 0}, "on_each_pair's_order": {"agree": 1, "disagree": 0}, "mean_difference": 0.176, "mean_absolute_difference_as_percent_of_the_mean_size": 17.8, "mean_absolute_difference_in_changes_between_members_as_percent_of_their_mean_size": 1.7}}}]}